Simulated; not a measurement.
{"material": "amorphous Hf₀.₉Nb₀.₁O₂.₀₅ on 4H-SiC", "family": "amorphous insulators on GaN and silicon carbide", "design": {"channel": "4H-SiC", "host": "Hf", "guest": "Nb", "share": 0.1, "nitrogen": 0}, "what": "one cell of amorphous Hf₀.₉Nb₀.₁O₂.₀₅", "formula": "Hf32Nb4O74", "method": "Quenched from the melt with the learned potential PET-MAD, which also gave the vibrations, and relaxed with its cell in r²SCAN (our DFT code). The gap with vibrations is from one snapshot, so its difference from the gap at rest is noisy. A gap is at Γ. It passes over one filled level for every 20 anions, and up to as many empty ones that are spread over fewer than ten atoms. The optical permittivity is from r²SCAN in VASP.", "check_against_measurements": {"summary": "Barriers for holes were compared with 18 photoemission values from three groups, mostly of simple oxides on GaN. A change of insulator within one group's values was 0.63 eV off, against 1.03 eV for predicting no change, but among the metal oxides alone it was hardly better than predicting no change. Barriers for electrons failed the same check (1.6 eV off, no better than no change), and oxynitrides, the interface's own dipole and the other properties are unchecked.", "properties": {"barrier for holes": {"bar": "missed, with an error in a change of 0.63 eV, where 0.5 was allowed and predicting no change gives 1.03", "least_change_taken_as_resolved": "0.65 eV"}}, "failed": {"barrier for electrons": "an error in a change of 1.63 eV, against a bar of 0.50 and 1.60 for predicting no change"}}, "known_limit": "Against 12 measured cases on GaN and SiC, ten of this method's conduction edges were within about 0.8 eV, as often high as low. MgO's was about 3 eV too low, and that of an oxide of Al and Ti 1.5 eV too high. So a change in the barrier for electrons between insulators was no better than predicting none.", "caveats": ["By our own rule, a cell is partly crystallised if its cations' strongest Bragg peak is over half a perfect crystal's. Glassy ones have 0.15 to 0.4 of it, and some lie between.", "The hybrid's gaps of these glasses can miss those of real films by about 2 eV either way. Silica's is 9.9 eV against a measured 8.9 (Afanas'ev and Stesmans, 2000), and MgO's barriers on GaN are 2.3 eV for holes and 0.1 for electrons, against a measured 1.2 and 2.8 (Supardan and colleagues, 2019)."], "quench_ps": 13.8, "partly_crystallised": false, "density_g_cm3": 8.532, "optical_permittivity_zz": 4.251, "gap_ev": {"r2scan": 4.303, "hse06": 5.441, "dielectric_dependent_pbe0": 6.073, "dielectric_dependent_pbe0_with_vibrations": 5.821}, "cations": {"Hf": {"anions_around": 6.656, "median_bond_angstrom": 2.112}, "Nb": {"anions_around": 6.25, "median_bond_angstrom": 2.034}}, "largest_force_left_ev_angstrom": 0.028, "structure_from_learned_potential": {"lattice_angstrom": [[11.369, 0.0, 0.0], [0.0, 11.369, 0.0], [0.0, 0.0, 11.369]], "sites_fractional": [["Nb", 0.6587, 0.5476, 0.6478], ["O", 0.057, 0.7227, 0.0629], ["O", 0.6005, 0.6433, 0.5231], ["Hf", 0.1051, 0.9204, 0.0958], ["Hf", 0.2528, 0.0035, 0.6135], ["Nb", 0.4771, 0.8241, 0.5284], ["O", 0.6437, 0.9175, 0.8178], ["Hf", 0.4793, 0.6178, 0.3511], ["Hf", 0.278, 0.4538, 0.5421], ["O", 0.6257, 0.1032, 0.9624], ["Hf", 0.2279, 0.7, 0.7314], ["O", 0.3756, 0.7209, 0.4482], ["O", 0.4329, 0.4682, 0.4442], ["Hf", 0.8472, 0.9504, 0.2452], ["Hf", 0.1455, 0.1805, 0.4165], ["Hf", 0.1541, 0.5932, 0.9787], ["O", 0.4367, 0.4826, 0.2345], ["O", 0.2736, 0.1307, 0.311], ["Hf", 0.0075, 0.9013, 0.5403], ["O", 0.7099, 0.318, 0.9198], ["O", 0.1011, 0.9172, 0.9242], ["O", 0.9448, 0.3213, 0.7471], ["O", 0.0581, 0.7828, 0.405], ["Hf", 0.842, 0.2161, 0.8587], ["O", 0.0229, 0.1507, 0.8608], ["O", 0.8776, 0.8919, 0.071], ["Hf", 0.9813, 0.9699, 0.821], ["O", 0.4731, 0.8832, 0.9394], ["O", 0.6977, 0.76, 0.9894], ["O", 0.6606, 0.3787, 0.6021], ["O", 0.9059, 0.7937, 0.8515], ["O", 0.0137, 0.246, 0.2967], ["O", 0.392, 0.9572, 0.5117], ["O", 0.1388, 0.1, 0.0724], ["Nb", 0.3293, 0.3703, 0.8091], ["Hf", 0.8244, 0.2474, 0.3193], ["O", 0.8313, 0.5022, 0.6625], ["O", 0.663, 0.9186, 0.1533], ["O", 0.263, 0.7432, 0.8987], ["O", 0.7941, 0.7792, 0.2766], ["Hf", 0.0956, 0.2273, 0.7022], ["O", 0.6142, 0.4385, 0.0686], ["O", 0.7937, 0.1129, 0.2192], ["O", 0.1923, 0.3787, 0.6842], ["O", 0.0008, 0.5456, 0.3017], ["Hf", 0.5752, 0.7487, 0.8283], ["O", 0.2336, 0.1791, 0.5757], ["O", 0.1731, 0.8362, 0.6324], ["O", 0.081, 0.6255, 0.8], ["O", 0.6487, 0.5991, 0.2992], ["Hf", 0.5019, 0.333, 0.3254], ["O", 0.4036, 0.3684, 0.6549], ["O", 0.7689, 0.1884, 0.697], ["Hf", 0.489, 0.0409, 0.8405], ["O", 0.7251, 0.6898, 0.7298], ["O", 0.4779, 0.7038, 0.1746], ["Hf", 0.906, 0.6433, 0.7498], ["O", 0.8699, 0.5625, 0.9173], ["O", 0.7769, 0.1699, 0.4764], ["O", 0.3165, 0.5908, 0.6382], ["O", 0.4942, 0.2311, 0.4656], ["O", 0.5718, 0.0822, 0.6671], ["O", 0.5543, 0.5518, 0.7639], ["Hf", 0.453, 0.523, 0.0644], ["O", 0.645, 0.8835, 0.5571], ["O", 0.5713, 0.7978, 0.3655], ["O", 0.8624, 0.3865, 0.1906], ["O", 0.6737, 0.3556, 0.3119], ["O", 0.4886, 0.6573, 0.9553], ["Hf", 0.8486, 0.3222, 0.5935], ["Hf", 0.8022, 0.5131, 0.3041], ["Hf", 0.5385, 0.2527, 0.6306], ["Hf", 0.653, 0.7434, 0.1696], ["O", 0.1172, 0.0122, 0.4634], ["O", 0.9222, 0.3042, 0.995], ["Hf", 0.8862, 0.7197, 0.0148], ["Nb", 0.0103, 0.6386, 0.4487], ["O", 0.4695, 0.2406, 0.1751], ["Hf", 0.7126, 0.9495, 0.9823], ["O", 0.9575, 0.7286, 0.6003], ["Hf", 0.7951, 0.4378, 0.0286], ["O", 0.862, 0.395, 0.431], ["O", 0.2779, 0.9112, 0.1239], ["O", 0.4825, 0.2422, 0.8151], ["Hf", 0.7366, 0.0365, 0.5946], ["O", 0.1948, 0.3698, 0.3859], ["O", 0.2111, 0.2937, 0.1395], ["Hf", 0.0905, 0.3955, 0.2437], ["O", 0.4589, 0.7854, 0.6921], ["O", 0.0842, 0.0354, 0.6858], ["O", 0.879, 0.9578, 0.6616], ["O", 0.4071, 0.3798, 0.9717], ["O", 0.2132, 0.2635, 0.8661], ["O", 0.0076, 0.2385, 0.5472], ["O", 0.0158, 0.9637, 0.2389], ["Hf", 0.0949, 0.2567, 0.9994], ["O", 0.8407, 0.0437, 0.9013], ["O", 0.7967, 0.6029, 0.1302], ["O", 0.273, 0.5128, 0.8609], ["Hf", 0.7292, 0.771, 0.4423], ["Hf", 0.5414, 0.2585, 0.9989], ["Hf", 0.3672, 0.7832, 0.0363], ["O", 0.2901, 0.613, 0.0851], ["O", 0.3382, 0.0225, 0.7586], ["O", 0.4072, 0.1234, 0.9922], ["O", 0.8347, 0.6237, 0.4462], ["O", 0.0872, 0.4502, 0.0605], ["O", 0.1232, 0.554, 0.5217], ["O", 0.8438, 0.9239, 0.4407], ["Hf", 0.3071, 0.1406, 0.1423]]}, "structure_after_r2scan": {"lattice_angstrom": [[10.685, -0.371, 0.241], [-0.371, 11.245, 0.3], [0.241, 0.3, 11.799]], "sites_fractional": [["Nb", 0.6319, 0.5077, 0.6743], ["O", 0.0704, 0.7162, 0.0658], ["O", 0.5941, 0.6251, 0.5638], ["Hf", 0.0957, 0.9121, 0.1026], ["Hf", 0.268, 0.0244, 0.6125], ["Nb", 0.4434, 0.7517, 0.5462], ["O", 0.6403, 0.9481, 0.7871], ["Hf", 0.4571, 0.5924, 0.3118], ["Hf", 0.2809, 0.4905, 0.5266], ["O", 0.6388, 0.1294, 0.9307], ["Hf", 0.2537, 0.7662, 0.7487], ["O", 0.3358, 0.6452, 0.4309], ["O", 0.4343, 0.4359, 0.4198], ["Hf", 0.8498, 0.9506, 0.2554], ["Hf", 0.1569, 0.211, 0.4249], ["Hf", 0.1554, 0.598, 0.9699], ["O", 0.4201, 0.462, 0.203], ["O", 0.3069, 0.1795, 0.3087], ["Hf", 0.0048, 0.8966, 0.5275], ["O", 0.7213, 0.3441, 0.9092], ["O", 0.054, 0.8955, 0.9348], ["O", 0.9391, 0.3324, 0.751], ["O", 0.0824, 0.7806, 0.4164], ["Hf", 0.8275, 0.2073, 0.866], ["O", 0.014, 0.1572, 0.8627], ["O", 0.8937, 0.8673, 0.106], ["Hf", 0.992, 0.9779, 0.8006], ["O", 0.4996, 0.9086, 0.9539], ["O", 0.7163, 0.7827, 0.9782], ["O", 0.6531, 0.3524, 0.6077], ["O", 0.8996, 0.7946, 0.8119], ["O", 0.0142, 0.2406, 0.3179], ["O", 0.3555, 0.8844, 0.5417], ["O", 0.1405, 0.0873, 0.0546], ["Nb", 0.3587, 0.4002, 0.7968], ["Hf", 0.8106, 0.2392, 0.3377], ["O", 0.818, 0.4948, 0.6608], ["O", 0.6676, 0.9192, 0.1522], ["O", 0.2699, 0.766, 0.9161], ["O", 0.7705, 0.7828, 0.2946], ["Hf", 0.1015, 0.2595, 0.72], ["O", 0.6182, 0.4443, 0.0593], ["O", 0.7923, 0.1107, 0.2355], ["O", 0.2221, 0.4053, 0.6822], ["O", 0.0154, 0.5532, 0.3017], ["Hf", 0.5987, 0.7675, 0.8238], ["O", 0.295, 0.2048, 0.5599], ["O", 0.1296, 0.8714, 0.6655], ["O", 0.0999, 0.6484, 0.7997], ["O", 0.6396, 0.5886, 0.2879], ["Hf", 0.4764, 0.3041, 0.305], ["O", 0.439, 0.434, 0.635], ["O", 0.7711, 0.1721, 0.709], ["Hf", 0.4736, 0.0569, 0.8279], ["O", 0.711, 0.6524, 0.7562], ["O", 0.4898, 0.7142, 0.1709], ["Hf", 0.9122, 0.6362, 0.7408], ["O", 0.8974, 0.5717, 0.9188], ["O", 0.7791, 0.1603, 0.4948], ["O", 0.3051, 0.6448, 0.6292], ["O", 0.525, 0.2055, 0.435], ["O", 0.5273, 0.0914, 0.6485], ["O", 0.5373, 0.4812, 0.8116], ["Hf", 0.4436, 0.5191, 0.0326], ["O", 0.6298, 0.8646, 0.5701], ["O", 0.5409, 0.7578, 0.4008], ["O", 0.8882, 0.3879, 0.1976], ["O", 0.6713, 0.3512, 0.294], ["O", 0.5018, 0.6765, 0.9538], ["Hf", 0.8474, 0.316, 0.5971], ["Hf", 0.7988, 0.5043, 0.2994], ["Hf", 0.4877, 0.256, 0.5865], ["Hf", 0.6808, 0.7337, 0.1604], ["O", 0.1364, 0.0328, 0.485], ["O", 0.9085, 0.2854, 0.0079], ["Hf", 0.9114, 0.7495, 0.9806], ["Nb", 0.0075, 0.6307, 0.4439], ["O", 0.4921, 0.2173, 0.1555], ["Hf", 0.6833, 0.9626, 0.9894], ["O", 0.9256, 0.7261, 0.5851], ["Hf", 0.814, 0.4426, 0.0292], ["O", 0.8562, 0.39, 0.4329], ["O", 0.2868, 0.922, 0.1298], ["O", 0.4363, 0.2418, 0.777], ["Hf", 0.7142, 0.025, 0.6184], ["O", 0.1931, 0.3928, 0.3834], ["O", 0.1994, 0.2787, 0.14], ["Hf", 0.0832, 0.3976, 0.2343], ["O", 0.4563, 0.7625, 0.7217], ["O", 0.1347, 0.0851, 0.713], ["O", 0.8925, 0.9729, 0.6502], ["O", 0.404, 0.3616, 0.9673], ["O", 0.2027, 0.3048, 0.8664], ["O", 0.0321, 0.2566, 0.5594], ["O", 0.0334, 0.9693, 0.2491], ["Hf", 0.0927, 0.2549, 0.0007], ["O", 0.841, 0.0197, 0.9047], ["O", 0.8108, 0.6072, 0.1247], ["O", 0.3072, 0.5322, 0.8795], ["Hf", 0.7185, 0.7589, 0.4606], ["Hf", 0.5511, 0.2712, 0.9967], ["Hf", 0.3773, 0.7905, 0.0483], ["O", 0.2926, 0.6165, 0.086], ["O", 0.333, 0.9598, 0.7655], ["O", 0.4019, 0.1265, 0.9813], ["O", 0.8256, 0.6143, 0.4331], ["O", 0.086, 0.4456, 0.0551], ["O", 0.0931, 0.5379, 0.5397], ["O", 0.8456, 0.9169, 0.4375], ["Hf", 0.3072, 0.1278, 0.1374]]}, "run_times": ["r²SCAN and HSE06 on the channel's crystal in our DFT code (8 atoms): 8 s on 16 vCPUs (Intel Xeon).", "melt, quench and vibrations of the glass with PET-MAD, 6 runs (110 atoms): 1,547 to 1,748 s each on 4 vCPUs (AMD EPYC).", "r²SCAN relaxation of the glass in our DFT code, 6 runs (110 atoms): 543 to 1,457 s each on 16 vCPUs (Intel Xeon).", "levels of the glass in our DFT code, once with HSE06 and twice with dielectric-dependent PBE0, 6 runs (110 atoms): 823 to 1,585 s each on 16 vCPUs (Intel Xeon).", "melt and quench of the insulator on the channel with PET-MAD, 10 runs (290 atoms): 942 to 1,781 s each on 16 vCPUs (AMD EPYC, Intel Xeon).", "r²SCAN relaxation of the stack in our DFT code, 10 runs (386 atoms): 286 to 1,109 s each on 16 vCPUs (Intel Xeon)."]}